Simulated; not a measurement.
{"formula": "In2Te3", "space_group": "Cm", "property": "band gap under pressure", "method": {"name": "r²SCAN+rVV10, from cells of slightly less and more volume with the shape and atoms relaxed, at 0 K", "program": "dft", "known_error": "In our tests of r²SCAN on nine mostly stiff crystals without moments, the gap's dE/d ln V was on average 1.0 eV from the measured one and its dE/dP 7 meV per GPa, though a soft crystal's error per GPa can be many times that."}, "notes": ["Its molecules, chains or layers are only weakly bound to one another, so the modulus, and any slope per GPa, is rough.", "The slopes leave out spin–orbit coupling, which can change them.", "The remaining notes are on the crystal's structure and ground state.", "With spin–orbit coupling a gap in r²SCAN+rVV10 is usually too narrow, so it needn't be nearer the real one than the gap without."], "caution": "Some of these results are doubtful; see the notes after them.", "structure": {"cell": {"a": 7.548, "b": 4.26, "c": 10.319, "beta": 87.28}, "sites": [["In", "2a", 0, 0, 0], ["In", "2a", 0.2747, 0, 0.5891], ["Te", "2a", -0.0414, 0, 0.4523], ["Te", "2a", 0.4959, 0, 0.8009], ["Te", "2a", 0.6729, 0, 0.1419]], "relaxed_in": "r²SCAN+rVV10", "starting_structure": "a calculated one from the Alexandria database"}, "values": {"gap_slope_with_pressure_meV_per_GPa": -144, "gap_slope_with_log_volume_eV": 2.19, "least_direct_gap_slope_with_log_volume_eV": null, "hydrostatic_bulk_modulus_GPa": 15.2}, "ground_state": {"method": "r²SCAN+rVV10", "program": "dft", "energy_above_hull_meV_per_atom": 39, "band_gap_eV": 0.43, "band_gap_with_spin_orbit_eV": 0.3, "magnetic_order": "none"}, "notes_on_the_results": {"notes": ["With 2% less and more volume (steps of 0.02 in ln V), and the shape and atoms relaxed, the pressure changes by +0.36 and −0.25 GPa, which is a bulk modulus of 15.2 GPa. Each 1% of volume changes a by 0.19%, b by 0.23% and c by 0.54%, and the angles too.", "The r²SCAN+rVV10 gap changes by −46 meV when squeezed and by +41 meV when stretched, so dE/d ln V is 2.19 eV and dE/dP is −144.3 meV per GPa.", "The least direct gap changes by +23 meV when squeezed and by −7 meV when stretched. Those make no single slope. The squeezed side alone gives a dE/d ln V of −1.15 eV and the stretched side −0.34, and neither counts as a result.", "In this method a strain lowers the structure's energy, so it is mechanically unstable, and these results are for it with its symmetry kept.", "The remaining notes are on the crystal's structure and ground state.", "The crystal's relaxation moved far from the starting structure.", "The crystal lies 39 meV per atom above another structure of this formula, one from our own calculations in space group Cc.", "In r²SCAN+rVV10, a gap as narrow as this crystal's is often half the real one, or less."]}, "run_times": {"this_property": ["r²SCAN+rVV10 relaxation in a fixed cell, 9 runs (5 atoms, 243 k-points): from 4 s (1 step) to 26 s (6 steps) on 16 vCPUs, summing to 2.2 min.", "r²SCAN+rVV10 single point with band energies, 3 runs (5 atoms, bands at 67 k-points): from 23 s (144 k-points) to 23 s (128 k-points) on 4 vCPUs (AMD EPYC), summing to 69 s.", "Together these used 40 vCPU-minutes."]}}